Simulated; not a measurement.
{"formula": "BaDy2NiO5", "space_group": "Immm", "property": "Bader charges", "method": {"name": "r²SCAN+U (U = 2.4 eV on Ni), with Bader's analysis of the density", "program": "our DFT code", "known_error": "In our tests on ten compounds of lanthanides with 4f in the core, our DFT code's charge on the lanthanide was 0.03 to 0.08 e higher than VASP's, and no other element's differed by more."}, "notes": ["Sites are numbered by element in the order of the structure's list, and are given only where an element's atoms differ by 0.05 e or more.", "A Bader charge is not an oxidation state: in a salt it's usually smaller, and in an alloy it also counts how the atoms share the space.", "Our own script averages the atoms' charges, and gives any maximum of the density on a bond between two like atoms of a non-metal or metalloid to those atoms.", "The remaining notes are on the crystal's structure and ground state.", "Dy is calculated as trivalent, with its 4f electrons held in the core, so their moment and levels are left out. Its PAW file is pslibrary's, regenerated with an added f projector that was set by agreement with VASP.", "In our tests on oxides of divalent Mn or Ni, the gap in r²SCAN with a U was mostly too narrow, by up to 1.8 eV.", "r²SCAN+U can choose the wrong magnetic order, or give one to a crystal that really has none."], "values": {"mean_charges_e": {"Ba": 1.55, "Dy": 2.13, "Ni": 1.25, "O": -1.41}, "charges_of_unlike_sites_e": {"O1": -1.37, "O2": -1.42}, "mean_basin_volumes_Å3": {"Ba": 22.9, "Dy": 13.3, "Ni": 8.5, "O": 13.0}}, "structure": {"cell": {"a": 3.765, "b": 5.754, "c": 11.338}, "sites": [["Ba", "2a", 0, 0, 0], ["Dy", "4j", 0.5, 0, 0.2971], ["Ni", "2c", 0.5, 0.5, 0], ["O", "2d", 0.5, 0, 0.5], ["O", "8l", 0, 0.2399, 0.3505]], "relaxed_in": "r²SCAN+U (U = 2.4 eV on Ni)", "starting_structure": "a measured one from the Crystallography Open Database"}, "ground_state": {"method": "r²SCAN+U", "program": "our DFT code", "energy_above_hull_meV_per_atom": 5, "magnetic_order_without_4f_moments": "antiferromagnetic"}, "run_times": {"this_property": ["Our DFT code, r²SCAN+U single point with Bader charges (18 atoms, 200 k-points, spin-polarised): 44 s on 16 vCPUs (AMD EPYC)."]}}